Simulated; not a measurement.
{"formula": "RbAu5", "space_group": "P6/mmm", "property": "optical response and colour of a metal", "method": {"name": "r²SCAN", "program": "dft", "known_error": "In our tests on 21 metals, its reflectance near 633 nm missed the measured one by 4 percentage points in the median, but by 19 to 28 in copper, TiN and AuAl₂, and in an earlier test by 38 in VN."}, "notes": ["The spectrum is that of independent particles, without local fields or spin–orbit coupling. The free electrons' damping isn't calculated, but taken as 0.1 eV. The transitions between bands are smeared by 0.1 eV, and their lifetimes, which would smooth peaks and dips, are left out.", "A reflectance is a flat surface's at normal incidence, and the colour is that of its mirror reflection in daylight. They and ε are means over polarisations. The film is free-standing and has that mean ε, and the sunlight is AM1.5G. The sphere is far smaller than the wavelength, and a value for a range is a mean over photon energy.", "r²SCAN puts the filled d bands of Au too high, so any transitions from them begin too low, in a true metal by some tenths of an eV.", "The lowest plasmon is taken as the first energy at which ε₁ rises through zero with an ε₂ under 2, or under 5 if that zero is sharp."], "structure": {"cell": {"a": 5.843, "c": 4.461}, "sites": [["Rb", "1a", 0, 0, 0], ["Au", "2c", "1/3", "2/3", 0], ["Au", "3g", 0.5, 0, 0.5]], "relaxed_in": "r²SCAN", "starting_structure": "a measured one from the Crystallography Open Database"}, "values": {"unscreened_plasma_energy_of_free_electrons_eV": 5.14, "least_unscreened_plasma_energy_over_polarisations_eV": 4.53, "polarisation_of_plasmon_and_onset": "along c", "lowest_plasmon_eV": null, "interband_onset_eV": null, "reflectance_percent": {"450 nm": 47, "550 nm": 55, "633 nm": 47, "650 nm": 45}, "permittivity_at_633_nm": {"ε1": 1.5, "ε2": 7.4}, "interband_ε2": {"0.5 eV": 73, "0.75 eV": 18, "1 eV": 8.6, "1.25 eV": 6.4, "1.5 eV": 7.2, "2 eV": 7.5, "3 eV": 8.9, "5 eV": 4.4}, "colour_CIELAB": {"L*": 77, "a*": -5, "b*": 5, "C*": 7}, "sunlight_absorbed_by_an_opaque_piece_percent": 42, "daylight_through_a_10_nm_film_percent": 36, "width_of_hyperbolic_range_eV": 0.3, "absorption_of_a_small_sphere_in_water_um2_per_um3": {"400 to 700 nm": 22, "700 to 1350 nm": 11}, "mean_interband_ε2_from_800_to_2500_nm": 16}, "ground_state": {"method": "r²SCAN", "program": "dft", "energy_above_hull_meV_per_atom": 0, "magnetic_order": "none"}, "notes_on_the_results": {"notes": ["The free electrons' plasma energy is 5.14 eV (4.5 across c and 6.2 along c). The plasmon is given for light polarised along c, where the crystal conducts best. That polarisation's ε₁ first rises through zero at 6.75 eV, but with an ε₂ of 2.4 that is too damped to count as a plasmon. With such a loss a zero counts only if its width is under a fifth of its energy, and this one's width is 5.24 eV. That polarisation has no plasmon up to 20 eV.", "Up to 8 eV, the mean ε₂ of the transitions between bands has local peaks of 10 at 1.6 eV and 13 at 2.3 eV. For light polarised along c, the ε₂ of the transitions between bands is already over 1 at 0.3 eV, the lowest energy that is looked at, so no onset is given.", "At 633 nm, by axis, ε is 9.3 + 6.6i across c and −14 + 8.8i along c. Depending on the polarisation, it reflects 32% across c and 77% along c, a contrast of 45 points.", "Between 0.5 and 5 eV, a small sphere of it in water absorbs with its most prominent peak at 1.47 eV, where its cross-section for each volume is 23 μm² per μm³ and ε is −2.3 + 5.2i for the polarisation that absorbs most. By 5 eV that cross-section has risen further, to 86. The sphere's plasmon needs ε₁ near −3.5 and a small ε₂.", "From 1.79 eV to 2.09 eV the crystal is hyperbolic: ε₁ is negative for one polarisation and positive for another, and in both larger in size than ε₂. The loss matters least at 1.96 eV, where ε is 9.3 + 6.7i across c and −14 + 8.8i along c. Its lower end is set by the positive ε₁, and just beyond it ε is 4.8 + 4.9i across c. Its upper end is set by the positive ε₁, and just beyond it ε is 12 + 13i across c."]}, "run_times": {"this_property": ["r²SCAN single point with independent-particle optics (6 atoms, 640 k-points, 38 empty bands): 17 min on 4 vCPUs (AMD EPYC)."]}}